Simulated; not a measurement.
{"material": "amorphous TeO₂", "defect": "Cl in place of O", "method": "These results are calculated by density functional theory, in the hybrid HSE06 unless a key names another functional. The film is modelled by 6 periodic cells, with no surface, which were chosen from 8 for a low energy and a wide gap. First the learned potential PET-MAD-S 1.6 quenched them from the melt at about 50 K/ps, with springs to keep hot anions from pairing. r²SCAN then aged each by keeping whichever of over 100 local disturbances lowered it, and r²SCAN+rVV10 relaxed it to zero stress. Plain r²SCAN then relaxed its atoms once more. Each site is a random O atom of a cell. The film only relaxes about the defect, and isn't melted or annealed with it, so an impurity that was there during growth may be bonded otherwise. Our plane-wave PAW DFT code relaxed each charge at fixed volume and spin, first in r²SCAN (500 eV) from distorted starts and from the neighbouring charges' structures, and then in HSE06 (450 eV) from the best of those, at Γ. Spin–orbit coupling and zero-point motion are left out. Charged cells have Kumagai and Oba's correction, and vertical levels that of Gake et al., both in our own code, with the film's dielectric constants from perturbation theory in r²SCAN, at Γ in one to three of its cells.", "known_error": "In our tests, mostly on vacancies, H and main-group guests in oxides and nitrides, a site's thermodynamic level in HSE06 moved by 0.05 eV in VASP at the same structures (root mean square), by 0.2 in a cell four times as large, and by 0.2 with 60% more starts, which moved a mean of six sites by 0.1. Most hardly moved, and a few by 1 eV or more. Those starts moved HSE06's vertical levels by 0.4 eV, and formation energies in both HSE06 and r²SCAN by 0.2, apart from two sites in Si₃N₄. Where we compared them, HSE06's gaps of such cells lay from about 1.5 eV under measured ones (SiO₂ and AlN) to about 1 over (Nb₂O₅), so whether a level near an edge is in a real film's gap isn't settled.", "check_against_measurements": "In HSE06, eleven vertical levels in amorphous oxides were 0.9 eV from measured absorption, photoemission and detrapping energies (root mean square), which misses our bar of 0.6, though an absorption also has the attraction that these leave out. The error in a change was 1.2 eV, against 2.1 for predicting none. HSE06's thermodynamic levels in two silicate glasses failed against redox potentials in melts: under 80% of pairs were in order, and changes were worse than predicting none. A melt compensates each charge and these cells don't, and the errors follow the defect's charge, by about 1 eV for each unit.", "definitions": "A level is the Fermi level at which two relaxed charges are equal in energy, whatever barrier lies between them. A vertical level keeps the atoms of its first charge, and has no attraction between electron and hole. Each method's edges are its own highest filled and lowest empty levels of the same cell with nothing added. They can be tail states, and they and the film's own traps can lie on the miscoordinated atoms that a fast quench leaves. U is the level at which a charge gains an electron less that at which it loses one. It is given only at sites where every carrier is on or beside the defect, so its mean needn't be the difference of the mean levels. A carrier counts as spread if under about half of it lies in a sphere of 15 atoms' volume. So small a cell can't hold a shallow, hydrogen-like state. A state with no unpaired electron is spin-restricted. Each method has its own state of each charge, which is the lowest that it found, except that one with a spread carrier has to be 0.7 eV lower to count, and one with a carrier trapped elsewhere 0.5 eV. Charges that weren't tried can be lower, as the film itself can trap further carriers. A bond is any contact within 0.45 Å of the covalent radii's sum that no third atom bridges at over 80°. Formation energies have the Fermi level at the method's own valence edge, and exchange atoms with Cl₂ molecules and O₂ molecules. They leave out what the glass itself gained, where undoing the defect shows a gain. An atom's spin or share is that in its Voronoi cell.", "charges_tried": ["+1", "0", "−1"], "site": "3 of 6", "place_angstrom": [4.18, 8.96, 10.59], "bonds_of_the_O_that_was_there_in_r2scan": "Te at 1.87, Te at 2.21 Å", "the_host_cells_atoms_by_number_of_bonds_in_r2scan": {"O": {"1": 4, "2": 59, "3": 5}, "Te": {"3": 6, "4": 21, "5": 7}}, "structure_before_relaxing_made_from_the_r2scan_host": {"lattice_angstrom": [[11.689, 0.413, 0.108], [0.408, 12.159, -0.186], [0.103, -0.189, 11.283]], "positions_angstrom": {"O1": [3.26, 4.94, 6.33], "O2": [10.74, 4.18, 10.02], "O3": [5.55, 7.62, 1.23], "O4": [5.64, 3.93, 7.05], "O5": [0.35, 11.66, 9.03], "O6": [6.47, 4.13, 11.32], "O7": [8.82, 3.0, 3.57], "O8": [9.01, 12.42, 3.95], "O9": [1.46, 7.11, 0.15], "O10": [7.77, 5.45, 6.95], "O11": [10.88, 8.06, 4.29], "O12": [7.81, 9.71, 9.44], "O13": [1.95, 4.43, 10.61], "O14": [10.85, 7.01, 6.99], "O15": [8.89, 3.19, 0.95], "O16": [8.99, 0.51, 8.38], "O17": [0.44, 1.87, 5.2], "O18": [8.43, 5.95, 0.67], "O19": [6.99, 1.53, 10.5], "O20": [9.34, 10.75, 6.12], "O21": [8.94, 6.04, 4.64], "O22": [3.32, 7.07, 8.17], "O23": [5.22, 1.36, 7.02], "O24": [9.99, 0.0, 0.33], "O25": [1.69, 9.09, 3.88], "O26": [10.62, 7.76, 0.66], "O27": [4.15, 11.23, 5.41], "O28": [8.18, 9.56, 4.22], "O29": [6.61, 2.47, 1.99], "O30": [1.73, 1.72, 9.94], "O31": [3.09, 8.32, 1.69], "O32": [6.19, 5.41, 9.15], "O33": [1.6, 1.04, 2.68], "O34": [4.72, 3.92, 3.41], "O35": [8.31, 3.49, 9.14], "O36": [-0.43, -0.4, 6.59], "O37": [5.25, 12.32, 0.53], "O38": [4.53, 6.67, 3.9], "O39": [9.64, 10.31, 2.04], "O40": [8.12, 8.68, 0.53], "O41": [9.12, 7.38, 9.28], "O42": [6.41, 10.2, 6.38], "O43": [9.87, 3.98, 5.93], "O44": [3.16, 2.78, 8.02], "O45": [11.67, 6.57, 9.51], "O46": [6.04, 2.11, 4.54], "O47": [1.32, 6.47, 2.78], "O48": [2.12, 3.72, 2.27], "O49": [3.59, 11.19, 2.5], "O50": [4.33, 10.13, 8.07], "O51": [3.75, 5.55, 1.47], "O52": [4.48, 1.19, 9.74], "O53": [6.17, 12.07, 3.06], "O54": [6.7, 7.77, 7.94], "O55": [3.46, 1.34, 4.48], "O56": [1.02, 9.96, -0.29], "O57": [2.28, 9.59, 6.5], "O58": [5.37, 9.34, 3.53], "O59": [10.89, 2.61, 7.91], "O60": [13.44, 7.4, 5.84], "O61": [10.43, 5.86, 2.52], "O62": [10.73, 1.4, 2.59], "O63": [6.58, 7.69, 5.28], "O64": [7.82, 2.35, 6.4], "O65": [0.48, 2.58, 0.81], "O66": [7.73, 11.53, 0.38], "O67": [3.0, 11.38, 9.91], "Te68": [7.51, 4.32, 1.57], "Te69": [2.09, 5.96, 7.38], "Te70": [4.98, 1.97, 2.93], "Te71": [4.38, 9.57, 6.23], "Te72": [6.7, 0.92, 5.91], "Te73": [9.26, 10.42, 0.15], "Te74": [0.16, 5.71, -0.1], "Te75": [0.6, 11.78, -0.38], "Te76": [10.84, 6.19, 4.36], "Te77": [8.11, 4.29, 5.34], "Te78": [9.74, 10.68, 4.1], "Te79": [10.57, 11.31, 7.82], "Te80": [9.13, 7.36, 1.74], "Te81": [5.95, 5.99, 7.35], "Te82": [7.79, 8.96, 6.11], "Te83": [2.77, 12.04, 4.05], "Te84": [2.89, 9.55, 9.37], "Te85": [10.13, 6.02, 8.36], "Te86": [2.26, 3.03, 0.23], "Te87": [6.46, 3.32, 9.58], "Te88": [9.98, 2.54, 9.64], "Te89": [4.12, 3.04, 6.4], "Te90": [8.81, 1.54, 2.38], "Te91": [10.5, 1.92, 6.14], "Te92": [3.95, 7.2, 0.35], "Te93": [7.35, 7.98, 9.83], "Te94": [6.05, 7.59, 3.32], "Te95": [1.2, 8.15, 1.98], "Te96": [6.43, 12.06, 10.26], "Te97": [5.39, 10.77, 1.97], "Te98": [0.35, 2.43, 2.8], "Te99": [0.9, 8.7, 5.53], "Te100": [2.93, 0.85, 8.75], "Te101": [3.2, 5.15, 3.25], "Cl102": [4.18, 8.96, 10.59]}}, "gap_in_hse06_ev": 3.94, "gap_in_r2scan_ev": 3.1, "levels": [{"charges": "+1/0", "above_valence_edge_in_hse06_ev": 2.92, "below_conduction_edge_in_hse06_ev": 1.02, "above_valence_edge_in_r2scan_ev": 2.22, "notes_on_hse06": ["Here the spin changes on the atoms beside the Cl, and hardly on the Cl itself."]}, {"charges": "0/−1", "above_valence_edge_in_hse06_ev": 1.74, "below_conduction_edge_in_hse06_ev": 2.2, "above_valence_edge_in_r2scan_ev": 1.44, "notes_on_hse06": ["Here a carrier lies mainly on the film's atoms beyond the defect's first neighbours at charge −1, in a trap that the film has anyway or that the defect made."]}, {"charges": "+1/−1", "above_valence_edge_in_hse06_ev": 2.33, "below_conduction_edge_in_hse06_ev": 1.61, "above_valence_edge_in_r2scan_ev": 1.83, "notes_on_hse06": ["Here a carrier lies mainly on the film's atoms beyond the defect's first neighbours at charge −1, in a trap that the film has anyway or that the defect made."]}], "vertical_levels": [{"from_charge": "0", "to_charge": "+1", "above_valence_edge_in_hse06_ev": 0.53, "below_conduction_edge_in_hse06_ev": 3.42}, {"from_charge": "0", "to_charge": "−1", "above_valence_edge_in_hse06_ev": 3.24, "below_conduction_edge_in_hse06_ev": 0.71}], "states_in_hse06": [{"charge": "+1", "unpaired_electrons": 0, "lowest_of_the_charges_tried_at_fermi_levels": "below 2.33 eV", "formation_energy_in_hse06_ev": -1.17, "formation_energy_in_r2scan_ev": -0.51, "correction_included_in_hse06_ev": 0.09, "bonds_of_the_added_Cl": "Te at 2.80 Å", "unpaired_electrons_tried_in_either_method": [0], "starts": {"HSE06": 1, "r²SCAN": 8}, "largest_force_ev_per_angstrom": 0.043, "relaxed_positions_of_atoms_that_moved_over_0.15_angstrom": {"O1": [3.36, 5.07, 6.55], "O2": [10.71, 3.9, 10.1], "O3": [5.67, 7.43, 1.34], "O4": [5.79, 4.01, 7.15], "O5": [-0.07, 12.07, 9.15], "O6": [6.97, 4.22, 11.28], "O7": [8.57, 3.39, 3.5], "O8": [8.88, 12.38, 4.13], "O9": [1.85, 7.28, 0.05], "O10": [7.89, 5.75, 7.09], "O11": [11.07, 7.99, 4.46], "O12": [8.18, 9.65, 9.71], "O13": [1.82, 4.31, 10.45], "O14": [10.58, 6.77, 6.8], "O15": [9.02, 3.02, 1.04], "O16": [8.83, 0.6, 8.37], "O17": [0.57, 1.88, 5.37], "O18": [9.37, 6.07, 0.43], "O20": [9.14, 10.75, 6.35], "O22": [3.26, 7.24, 8.23], "O23": [5.28, 1.47, 6.93], "O24": [9.97, 0.48, 0.49], "O25": [1.98, 9.38, 4.93], "O26": [11.07, 8.1, 1.15], "O29": [6.47, 2.63, 1.92], "O31": [3.37, 8.53, 1.54], "O35": [8.19, 3.32, 8.9], "O36": [-0.6, -0.51, 6.65], "O39": [9.62, 10.67, 2.2], "O40": [8.38, 8.7, 0.75], "O41": [9.1, 7.35, 9.05], "O42": [6.23, 10.1, 6.35], "O45": [11.41, 6.33, 9.39], "O47": [1.66, 6.79, 2.77], "O48": [2.07, 3.81, 2.14], "O50": [3.79, 10.01, 7.62], "O52": [4.45, 0.93, 9.68], "O53": [6.11, 12.2, 3.13], "O54": [6.62, 7.93, 8.16], "O56": [0.63, 9.99, -0.58], "O57": [1.14, 9.15, 7.79], "O59": [10.71, 2.54, 7.89], "O60": [13.22, 7.35, 6.15], "O61": [10.79, 5.86, 2.72], "O62": [10.72, 1.55, 2.86], "O63": [6.48, 7.64, 5.4], "O64": [7.9, 2.27, 6.13], "O67": [2.48, 11.26, 9.42], "Te68": [7.64, 4.1, 1.77], "Te69": [2.12, 5.94, 7.59], "Te70": [4.85, 2.13, 2.96], "Te71": [4.4, 9.51, 5.84], "Te72": [6.69, 0.91, 5.7], "Te74": [-0.32, 5.11, -0.4], "Te75": [0.79, 11.82, -0.58], "Te76": [10.91, 6.11, 4.67], "Te77": [8.14, 4.19, 5.18], "Te79": [10.34, 11.26, 7.81], "Te80": [9.61, 7.22, 1.9], "Te81": [6.06, 6.07, 7.46], "Te84": [2.6, 9.3, 8.98], "Te85": [9.8, 5.83, 8.18], "Te88": [9.71, 2.12, 9.46], "Te89": [4.28, 3.14, 6.45], "Te90": [9.1, 1.25, 1.96], "Te95": [1.35, 8.23, 1.6], "Te98": [0.47, 2.57, 2.73], "Te99": [0.62, 8.63, 5.87], "Te100": [2.96, 0.9, 8.59], "Te101": [3.11, 5.35, 3.21], "Cl102": [5.14, 9.41, 10.42]}}, {"charge": "0", "unpaired_electrons": 1, "carriers": "on or beside the defect", "formation_energy_in_hse06_ev": 1.75, "formation_energy_in_r2scan_ev": 1.72, "bonds_of_the_added_Cl": "Te at 2.75 Å", "atoms_with_most_spin": [{"atom": "Te84", "spin": 0.64, "from_the_added_atom_angstrom": 3.0, "bonds": "O at 1.91, O at 2.08, O at 2.18 Å"}], "unpaired_electrons_tried_in_either_method": [1], "starts": {"HSE06": 1, "r²SCAN": 13}, "largest_force_ev_per_angstrom": 0.038, "relaxed_positions_of_atoms_that_moved_over_0.15_angstrom": {"O3": [5.67, 7.37, 1.33], "O5": [0.18, 12.02, 9.06], "O9": [1.54, 7.03, -0.01], "O12": [8.09, 9.61, 9.46], "O14": [10.94, 6.87, 6.91], "O16": [8.91, 0.6, 8.26], "O22": [3.28, 7.23, 7.91], "O25": [1.56, 9.09, 3.62], "O31": [3.17, 8.32, 1.49], "O41": [9.3, 7.27, 9.2], "O45": [11.78, 6.41, 9.42], "O47": [1.38, 6.49, 2.6], "O50": [4.04, 10.27, 7.91], "O56": [0.8, 10.01, -0.68], "O57": [2.28, 9.6, 6.15], "O60": [13.41, 7.39, 5.64], "O67": [2.8, 11.38, 9.81], "Te69": [2.1, 6.05, 7.21], "Te74": [0.26, 5.61, -0.17], "Te84": [2.49, 9.63, 9.12], "Te85": [10.24, 5.89, 8.3], "Te92": [4.1, 7.06, 0.39], "Te93": [7.56, 7.89, 9.83], "Te95": [1.25, 8.11, 1.75], "Te99": [0.85, 8.67, 5.29], "Cl102": [5.07, 9.19, 10.48]}}, {"charge": "−1", "unpaired_electrons": 0, "carriers": "some trapped elsewhere in the film", "lowest_of_the_charges_tried_at_fermi_levels": "above 2.33 eV", "formation_energy_in_hse06_ev": 3.49, "formation_energy_in_r2scan_ev": 3.15, "correction_included_in_hse06_ev": 0.04, "bonds_of_the_added_Cl": "Te at 2.84 Å", "trapped_pairs": [{"what": "a pair of electrons", "mainly_on": [{"atom": "Te86", "share": 0.56, "from_the_added_atom_angstrom": 5.9, "bonds": "O at 1.93, O at 1.96 Å"}]}], "other_minima": [{"uncorrected_energy_over_this_in_hse06_ev": 0.54, "unpaired_electrons": 0}], "unpaired_electrons_tried_in_either_method": [0, 2], "starts": {"HSE06": 2, "r²SCAN": 18}, "largest_force_ev_per_angstrom": 0.017, "relaxed_positions_of_atoms_that_moved_over_0.15_angstrom": {"O1": [3.34, 5.09, 6.66], "O2": [10.79, 3.66, 10.05], "O3": [5.65, 7.52, 1.34], "O5": [-0.14, 12.13, 9.23], "O6": [6.86, 4.28, 11.22], "O7": [8.52, 3.49, 3.44], "O8": [8.85, 12.31, 4.02], "O9": [1.84, 7.27, 0.0], "O10": [7.87, 5.65, 7.09], "O11": [11.09, 7.98, 4.6], "O12": [8.23, 9.56, 9.69], "O13": [1.84, 4.26, 10.41], "O14": [10.64, 6.72, 6.94], "O16": [8.73, 0.5, 8.41], "O17": [0.62, 1.78, 5.58], "O18": [9.02, 5.87, 0.88], "O20": [9.12, 10.75, 6.37], "O22": [3.35, 7.35, 8.24], "O23": [5.23, 1.47, 6.78], "O24": [10.01, 0.54, 0.64], "O25": [1.93, 9.42, 5.01], "O26": [11.05, 7.89, 1.05], "O27": [4.06, 11.3, 5.24], "O28": [8.17, 9.49, 4.36], "O29": [6.4, 2.69, 1.84], "O30": [2.07, 1.61, 9.92], "O31": [3.29, 8.57, 1.51], "O33": [1.52, 1.26, 2.61], "O34": [4.61, 4.08, 3.39], "O35": [8.15, 3.34, 8.91], "O36": [-0.63, -0.55, 6.72], "O39": [9.69, 10.42, 2.22], "O40": [8.39, 8.61, 0.71], "O41": [9.17, 7.17, 9.27], "O42": [6.21, 10.12, 6.37], "O43": [9.91, 3.85, 5.77], "O44": [3.25, 2.7, 7.91], "O45": [11.5, 6.03, 9.45], "O46": [5.98, 2.28, 4.4], "O47": [1.62, 6.82, 2.76], "O48": [2.05, 3.93, 2.49], "O49": [3.5, 11.38, 2.45], "O50": [3.76, 10.08, 7.62], "O52": [4.54, 0.73, 9.4], "O53": [6.04, 12.24, 3.06], "O54": [6.71, 7.87, 8.15], "O55": [3.37, 1.54, 4.47], "O56": [0.6, 10.15, -0.39], "O57": [1.13, 9.13, 7.89], "O59": [10.55, 2.46, 7.89], "O60": [13.24, 7.4, 6.24], "O61": [10.84, 5.87, 2.86], "O62": [10.61, 1.7, 3.01], "O64": [7.89, 2.22, 6.05], "O65": [0.13, 2.92, 0.93], "O66": [7.71, 11.42, 0.53], "O67": [2.43, 11.31, 9.4], "Te69": [2.16, 6.05, 7.71], "Te70": [4.82, 2.24, 2.86], "Te71": [4.36, 9.58, 5.8], "Te72": [6.63, 0.91, 5.57], "Te73": [9.19, 10.27, 0.27], "Te74": [-0.1, 4.66, -0.26], "Te75": [0.71, 11.98, -0.46], "Te76": [10.94, 6.1, 4.82], "Te77": [8.15, 4.19, 5.19], "Te79": [10.28, 11.21, 7.84], "Te80": [9.62, 7.19, 2.04], "Te82": [7.68, 8.9, 6.2], "Te83": [2.63, 12.31, 3.94], "Te84": [2.62, 9.38, 9.02], "Te85": [9.96, 5.7, 8.35], "Te86": [2.97, 3.09, -0.28], "Te88": [9.6, 2.06, 9.5], "Te89": [4.24, 3.15, 6.36], "Te90": [9.07, 1.44, 2.03], "Te93": [7.5, 7.85, 9.94], "Te95": [1.26, 8.19, 1.54], "Te97": [5.3, 10.96, 1.97], "Te98": [0.46, 2.82, 2.76], "Te99": [0.59, 8.64, 5.96], "Te100": [2.96, 0.77, 8.45], "Te101": [3.07, 5.41, 3.27], "Cl102": [5.17, 9.4, 10.35]}}]}